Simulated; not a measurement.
{"formula": "MnAu12Zn3", "space_group": "P-6m2", "property": "relaxed structure and formation energy", "method": {"name": "r²SCAN", "program": "dft", "known_error": "On magnetic metals in our tests, it missed measured formation enthalpies by 0.08 eV per atom and volumes by 2% on average. Its competing phases and elements may have used any of our builds. Put on one zero, their energies agreed within 0.13 meV per atom in nine of ten, but about one magnetic run in fifty ended in another state."}, "notes": ["A learned potential took the relaxation's first steps, and DFT finished it. No distortion of lower symmetry was looked for, except any that an order of spins or orbitals brings, so the crystal may be unstable against one.", "The values with spin–orbit coupling rest on a further run, with no atom moved and the spins started along c. All the others leave it out.", "The hull is built from a list of measured and predicted phases of these elements, in the same method. Most of those were relaxed by a learned potential and then loosely by DFT, which in a few left the potential's cell as it was.", "In our tests the cohesive energies of 22 transition metals missed by 0.4 eV per atom on average, and a compound carries its elements' errors in proportion.", "The states at the Fermi level are averaged over about 0.1 eV.", "A label such as Au1 counts that element's sites, in the structure's order.", "The formation energy is relative to antiferromagnetic δ-Mn (lower in r²SCAN than its usual form), fcc Au and hcp Zn.", "Our list of phases has no other structure of this formula, so none was compared.", "r²SCAN can give a metal moments that are too large, or that the real one lacks, and can choose the wrong order."], "caution": "Some of these results are doubtful; see the notes after them.", "values": {"formation_energy_eV_per_atom": -0.142, "energy_above_hull_meV_per_atom": 29, "cohesive_energy_eV_per_atom": 3.19, "band_gap_eV": 0.0, "states_at_fermi_level_per_eV_per_atom": 0.28, "unenhanced_sommerfeld_coefficient_mJ_per_K2_per_mol_of_atoms": 0.65, "density_g_per_cm3": 16.22, "volume_Å3_per_atom": 16.73, "magnetic_order": "antiferromagnetic", "kind_of_order_is_decided_in_this_method": true, "net_moment_μB_per_formula_unit": 0.0, "formation_energy_with_spin_orbit_eV_per_atom": -0.152, "band_gap_with_spin_orbit_eV": 0.0, "states_at_fermi_level_with_spin_orbit_per_eV_per_atom": 0.29, "dimensions_of_bonding": 3, "is_polar": false, "nearest_neighbours_Å": {"Au–Au": 2.82, "Au–Zn": 2.85, "Mn–Au": 2.87}, "neighbours": {"Mn": "12 Au (6 at 2.87 and 6 at 2.88 Å) [anticuboctahedron]", "Au1": "8 Au (2 at 2.83, 4 at 2.88 and 2 at 2.91 Å), 2 Zn at 2.85 Å and 2 Mn at 2.87 Å [anticuboctahedron]", "Au2": "8 Au (2 at 2.82, 4 at 2.87 and 2 at 2.92 Å) and 4 Zn (2 at 2.86 and 2 at 2.87 Å) [anticuboctahedron]", "Au3": "3 Zn (1 at 2.86 and 2 at 2.87 Å), 8 Au (6 at 2.87 and 2 at 2.88 Å) and 1 Mn at 2.88 Å [cuboctahedron]", "Zn1": "12 Au (6 at 2.86 and 6 at 2.87 Å) [anticuboctahedron]", "Zn2": "12 Au (3 at 2.85, 3 at 2.86 and 6 at 2.87 Å) [cuboctahedron]"}, "lowest_mixture_of_other_formulas": [{"formula": "Au3Zn", "space_group": "Cmce", "share_of_atoms": 0.75, "formation_energy_eV_per_atom": -0.149, "structure_is_from": "the Materials Project"}, {"formula": "MnAu4", "space_group": "I4/m", "share_of_atoms": 0.156, "formation_energy_eV_per_atom": -0.199, "structure_is_from": "the Materials Project"}, {"formula": "MnAu2", "space_group": "I4/mmm", "share_of_atoms": 0.094, "formation_energy_eV_per_atom": -0.299, "structure_is_from": "the Materials Project"}], "energy_above_that_mixture_meV_per_atom": 29}, "structure": {"cell": {"a": 5.74, "c": 9.381}, "sites": [["Mn", "1a", 0, 0, 0], ["Au", "3j", 0.5024, 0.4976, 0], ["Au", "3k", 0.8305, 0.1695, 0.5], ["Au", "6n", 0.1668, 0.8332, 0.2508], ["Zn", "1d", "1/3", "2/3", 0.5], ["Zn", "2i", "2/3", "1/3", 0.2488]], "relaxed_in": "r²SCAN", "before_relaxation": {"source": "a calculated one, made by putting other elements into a structure from the Materials Project or the Crystallography Open Database and relaxing it with the learned potential PET-OMat", "space_group": "P-6m2", "cell": {"a": 5.784, "c": 9.499}, "sites": [["Mn", "1a", 0, 0, 0], ["Au", "3j", 0.5021, 0.4979, 0], ["Au", "3k", 0.8311, 0.1689, 0.5], ["Au", "6n", 0.1664, 0.8336, 0.2495], ["Zn", "1d", "1/3", "2/3", 0.5], ["Zn", "2i", "2/3", "1/3", 0.2499]]}}, "notes_on_the_results": {"notes": ["A non-collinear magnetic order, of which none was calculated, is likely to be lower.", "In its magnetic order, a distortion strains the crystal by up to 0.2%, which is averaged out in the structure that is given."]}, "run_times": {"relaxation_and_ground_state": ["The learned potential PET-OMat, first guess at the structure, which DFT may not use (16 atoms): 9 s on 4 vCPUs (AMD EPYC).", "r²SCAN single point, 2 runs (16 atoms, spin-polarised): 16 s (48 k-points) and 18 s (144 k-points, light settings) on 4 vCPUs.", "r²SCAN single point, 6 runs (spin-polarised): from 25 s (16 atoms, 486 k-points) to 2.2 min (32 atoms, 72 k-points, light settings) on 16 vCPUs, summing to 7.0 min.", "r²SCAN relaxation (16 atoms, 196 k-points, spin-polarised, 5 steps): 77 s on 4 vCPUs (Intel Xeon 6975P-C).", "r²SCAN relaxation (16 atoms, 486 k-points, spin-polarised, 5 steps): 58 s on 16 vCPUs (Intel Xeon).", "r²SCAN relaxation (32 atoms, 168 k-points, spin-polarised, 6 steps): 10 s on one H100 GPU.", "r²SCAN single point (32 atoms, 168 k-points, spin-polarised): 25 min on 32 vCPUs (Intel Xeon).", "r²SCAN relaxation (32 atoms, 168 k-points, spin-polarised, 7 steps): 85 min on 32 vCPUs (Intel Xeon).", "r²SCAN single point with band energies (32 atoms, 168 k-points, bands at 111 k-points, spin-polarised): 10 s on one H100 GPU.", "r²SCAN single point with density of states (32 atoms, 45 k-points, 360-point k-mesh for the density of states, spin-polarised): 7 s on one H100 GPU.", "r²SCAN+SOC single point with density of states (32 atoms, 45 k-points, 360-point k-mesh for the density of states): 5.2 min on 16 vCPUs (Intel Xeon 6975P-C).", "Together these used 62 vCPU-hours and 27 s of an H100."]}}